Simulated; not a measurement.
{"formula": "Ag5AuF8", "space_group": "I-4", "property": "elastic stiffness", "method": {"name": "r²SCAN, from the stresses under strains of about 1% with the atoms relaxed, at 0 K", "program": "dft", "known_error": "In our tests of r²SCAN on semiconductors and insulators without moments, the bulk modulus was typically 6% from the measured one (167 crystals), and the shear modulus 4%, mostly too high (57)."}, "notes": ["The constants are the independent ones, in Voigt's notation, with x along a and y in the plane of a and b.", "The first three moduli are a polycrystal's, as Hill's means of Reuss's and Voigt's bounds, and they give the sound speeds and the Debye temperature. The hydrostatic bulk modulus is a single crystal's, in the limit of zero pressure. The minimum conductivity is Cahill's estimate of what vibrations alone would carry in the same solid fully disordered, at high temperature, and isn't the crystal's.", "An elastically stable crystal can still have unstable vibrations.", "The values leave out spin–orbit coupling.", "The remaining notes are on the crystal's structure and ground state.", "r²SCAN puts Cu's and Ag's filled d levels too high, so such a compound's gap is typically 1 to 2 eV too narrow, and can close."], "values": {"bulk_modulus_GPa": 48.5, "shear_modulus_GPa": 9.7, "young_modulus_GPa": 27.3, "poisson_ratio": 0.41, "elastically_stable": true, "elastic_constants_GPa": {"C11": 63.1, "C12": 46.0, "C13": 37.9, "C33": 66.8, "C44": 7.6, "C66": 13.6, "C16": -4.7}, "density_g_per_cm3": 7.5, "hydrostatic_bulk_modulus_GPa": 48.5, "bulk_modulus_bounds_GPa": [48.5, 48.5], "shear_modulus_bounds_GPa": [8.9, 10.5], "universal_anisotropy_index": 0.91, "bulk_over_shear_modulus": 5.0, "young_moduli_along_x_y_z_GPa": [22.9, 22.9, 40.5], "linear_compressibilities_along_x_y_z_per_TPa": [6.55, 6.55, 7.54], "longitudinal_sound_speed_km_per_s": 2.86, "transverse_sound_speed_km_per_s": 1.14, "mean_sound_speed_km_per_s": 1.29, "debye_temperature_K": 159, "minimum_lattice_thermal_conductivity_W_per_m_K": 0.49}, "structure": {"cell": {"a": 7.08, "c": 7.847}, "sites": [["Ag", "2a", 0, 0, 0], ["Ag", "8g", 0.1178, 0.2703, 0.6039], ["Au", "2c", 0, 0.5, 0.25], ["F", "8g", 0.0248, 0.224, 0.2594], ["F", "8g", 0.1128, 0.3146, 0.9223]], "relaxed_in": "r²SCAN", "starting_structure": "a calculated one from the Alexandria database"}, "ground_state": {"method": "r²SCAN", "program": "dft", "energy_above_hull_meV_per_atom": 45, "magnetic_order": "none"}, "run_times": {"this_property": ["r²SCAN relaxation in a fixed cell for the elastic constants, 5 runs (14 atoms, 256 k-points): from 15 s (3 steps) to 70 s (5 steps) on 16 vCPUs (AMD EPYC), summing to 3.5 min.", "r²SCAN single point for the elastic constants (14 atoms, 256 k-points): 31 s on 4 vCPUs (AMD EPYC).", "Together these used 59 vCPU-minutes."]}}